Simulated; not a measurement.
{"formula": "Bi2O3", "space_group": "Pccn", "property": "point defect", "of": {"defect": "interstitial Li"}, "method": {"name": "r²SCAN supercell at one k-point, searched from several starting structures in PBEsol, corrected for its size, and set against HSE06's band edges", "program": "VASP 6.6.1, with our DFT code for the band edges and the permittivity, and pydefect 0.10.1 for the correction", "known_error": "This sort of defect wasn't checked systematically, but donors' levels deeper than 0.1 eV were 0.4 eV from measured ones on average, and anion vacancies' 0.6 eV; formation energies were 0.5 eV off for Schottky and Frenkel pairs, nearly all in halides, and a like calculation of neutral oxygen vacancies was 0.8 eV off."}, "notes": ["Charges from +1 to −1 were calculated, in a supercell of 80 atoms whose images lie 11.2 Å apart. There, at one mean-value k-point, away from Γ, VASP relaxed eight defect structures with PBEsol, and then, with r²SCAN, the best at each charge that the defect held. A relaxation stops, often at its first step in the second functional, once it is predicted to gain under 4 meV more in the first or 8 meV in the second, and that gain is counted. One that runs out of steps may have up to 50 meV left. The size correction (after Kumagai and Oba) uses a static permittivity of 15 to 63 by axis.", "Only its likeliest places were calculated, so a lower one may have been missed. Only the nearest neighbours are listed, so longer bonds may be left out. In such a compound of Bi, HSE06's gap may be too wide as well as too narrow, and the levels' depths err with it. The edges' error also passes into the formation energies of charged states, and of those with a shallow or localised carrier."], "caution": "Some of these results are doubtful; see the notes after them.", "values": {"host_band_gap_eV": 3.27, "stable_charges": [1, 0], "transition_levels": [{"charges": "+1/0", "above_valence_band_eV": 3.26, "below_conduction_band_eV": 0.01, "kind": "shallow donor"}], "formation_energy_with_fermi_level_at_valence_band_top_eV": {"+1": -1.44, "0": 1.82}, "formation_energy_with_fermi_level_in_mid_gap_eV": 0.19, "growth_for_these_energies": {"favours_the_defect": "most", "chemical_potentials_from_elements_at_0_K_eV": {"Li": -2.12}, "in_equilibrium_with": ["elemental Bi", "solid LiBiO₂ from the Materials Project"]}}, "structure": {"cell": {"a": 5.118, "b": 12.689, "c": 5.602}, "sites": [["Bi", "8e", 0.0418, 0.1261, 0.1823], ["O", "4c", 0.25, 0.25, 0.4902], ["O", "8e", 0.1256, 0.0575, 0.8343]], "relaxed_in": "r²SCAN", "starting_structure": "a measured one from the Crystallography Open Database"}, "ground_state": {"method": "r²SCAN", "program": "our DFT code", "energy_above_hull_meV_per_atom": 0, "magnetic_order": "none"}, "notes_on_the_results": {"notes": ["Aligned by the mean electrostatic potential, HSE06's valence-band top lies 0.44 eV below r²SCAN's, and its conduction-band bottom 0.17 eV above r²SCAN's, whose gap is 2.67 eV with the supercell's settings. These values leave out spin–orbit coupling, which narrows the ground state's gap by 0.09 eV. Unless it is said below, a deep level stays put while those edges move, so its depth changes by that edge's shift.", "The level (+1/0) is shallow: no deeper state of its electron was found by a search that began in PBEsol, and a hydrogen-like model with a calculated band mass of 0.59 free-electron masses binds it by roughly 0.014 eV.", "At a charge of +1, it has 4 O at 1.94 to 2.03 Å.", "From its element at 0 K, whatever else that would form, it costs 2.12 eV less.", "O₂ is taken as no richer than at 1000 K and 1 bar, and all else is at 0 K. With the Fermi level less than 1.44 eV above the valence-band top its energy is below zero, so it would form until it had pushed the Fermi level back.", "Another form of this crystal is 3 meV per atom lower, so this one may be unstable to a distortion that this supercell can't hold.", "The remaining notes are on the crystal's structure and ground state.", "Without spin–orbit coupling, a wide gap in r²SCAN of an oxide of Bi is typically within about 10% of the measured edge of absorption."]}, "run_times": {"this_property": ["Our DFT code, r²SCAN single point (20 atoms, 24 k-points): 14 s on 4 vCPUs (AMD EPYC).", "Our DFT code, HSE06 single point (20 atoms, 24 k-points): 51 s on 16 vCPUs (AMD EPYC).", "Our DFT code, r²SCAN single point with band energies (20 atoms, 64 k-points, bands at 4 k-points): 18 s on 4 vCPUs (AMD EPYC).", "Our DFT code, r²SCAN DFPT Γ-point phonons, permittivity and Born charges with their ground state (20 atoms, 48 k-points, further k-points of its own for the field's response): 1.7 min on 16 vCPUs (AMD EPYC).", "Our DFT code, r²SCAN DFPT Γ-point phonons with their ground state (20 atoms, 168 k-points): 2.4 min on 16 vCPUs (AMD EPYC).", "pydefect, finite-size charge corrections, 8 runs: 2 to 3 s each on 4 vCPUs (Intel Xeon), summing to 18 s.", "Its runs, timed or not, include those on the perfect crystal, and any on an element, but not those behind its hull of competing phases."]}}